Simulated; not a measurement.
{"formula": "CeScS3", "space_group": "Pnma", "property": "lattice thermal conductivity", "of": {"temperature_K": 300}, "method": {"name": "the phonons' Boltzmann equation with three-phonon, four-phonon and isotope scattering but none by spins, and wave-like tunnelling between branches, on forces from r²SCAN", "program": "The DFT code, phono3py 4.13 and FourPhonon 1.3, with our own scripts for the force constants", "known_error": "In our test of r²SCAN near 300 K on 44 crystals that are bonded in three dimensions, it lay typically 13% above single crystals' measured values and 50% above polycrystals', and one in ten was off by a factor of 2. None of those was a metal or a magnet, or held hydrogen."}, "notes": ["The crystal is taken as perfectly ordered, and any mixing of its elements on one kind of site, as in a solid solution, would usually lower the conductivity, and greatly if their masses differ widely.", "The conductivity is a mean over directions, for the perfect lattice as it is at 0 K, whether or not that survives to this temperature.", "The force constants were fitted to the forces in 70 randomly displaced supercells, with Born charges found by perturbation theory with PBEsol+U, on the crystal as relaxed in that, with a U of 4 eV on Ce.", "The forces are those of the antiferromagnetic state that was calculated, at 0 K. Heat that the spins carry is left out, and so is their scattering of phonons. That scattering would lower the lattice's part, above all where the spins are disordered. In our test at 300 K, MnF₂, MnO and MnTe, and NiO and Fe₂O₃ with a U, came out at 0.7 to 1.4 times their measured conductivities, but Cr₂O₃ at 3.4 times.", "The strongest bonds set the cubic forces' share, which says little of a loosely held atom.", "The carriers' medians are weighted by the heat that each mode carries, and that of the free path needn't be the product of the other two. These medians follow whichever modes still carry the heat, so more scattering can raise them.", "Branches are counted from the lowest at each wavevector.", "The phonons' mesh has 315 wavevectors, and a listed mode's share of the heat is that of all its equivalent wavevectors together. The modes nearest Γ also stand for the longer waves that the mesh misses, so their shares, and those of the lowest frequencies, depend on the mesh.", "Tunnelling between branches is in the conductivity, and is left out of the shares of the heat and of the medians.", "An element's sites are numbered in the order in which the structure lists them.", "The heat capacity and the diffusivity too are the vibrations' alone.", "Wavevectors q are in the reciprocal axes of the conventional cell.", "The remaining notes are on the crystal's structure and ground state.", "r²SCAN leaves the 4f electron of trivalent Ce at the Fermi level, which can make an insulator a metal. A partly filled 4f shell has several states in r²SCAN, and a calculation can end in one that is up to 0.1 eV per atom above the lowest.", "r²SCAN can choose the wrong magnetic order, or give one to a crystal that really has none."], "caution": "Some of these results are doubtful; see the notes after them.", "values": {"conductivity_W_per_m_K": 2.3, "conductivity_by_axis_W_per_m_K": {"a": 2.6, "b": 2.2, "c": 2.0}, "isotopically_pure_conductivity_W_per_m_K": 2.3, "conductivity_in_100_nm_grains_W_per_m_K": 1.7, "conductivity_by_axis_within_one_100_nm_grain_W_per_m_K": {"a": 1.8, "b": 1.8, "c": 1.5}, "frequency_below_which_heat_is_carried_in_100_nm_grains_cm-1": {"50%": 59, "90%": 239}, "percent_of_heat_by_the_lowest_three_branches_in_100_nm_grains": 44, "lattice_thermal_diffusivity_mm2_per_s": 1.3, "isochoric_heat_capacity_MJ_per_m3_K": 1.69, "heat_carriers": {"median_free_path_nm": 29, "median_speed_km_per_s": 2.4, "median_lifetime_ps": 10, "percent_of_heat_capacity_that_carries_half_the_heat": 0.63}, "frequency_below_which_heat_is_carried_cm-1": {"50%": 49, "90%": 212}, "percent_of_heat_by_frequency_cm-1": {"0 to 50": 53, "50 to 100": 19, "100 to 150": 9, "150 to 200": 7, "200 to 250": 6, "250 to 300": 3, "over 300": 2}, "percent_of_heat_by_branch": {"1": 19, "2": 18, "3": 20, "4": 7, "5": 2, "6": 1, "7 to 60": 33}, "modes_that_carry_the_most_heat": [{"branch": 3, "at": "q = (1/7, 0, 0)", "equivalent_wavevectors": 2, "frequency_cm-1": 39, "speed_km_per_s": 5.7, "lifetime_ps": 28, "percent_of_heat": 5.1}, {"branch": 3, "at": "q = (0, 0, 1/9)", "equivalent_wavevectors": 2, "frequency_cm-1": 28, "speed_km_per_s": 4.7, "lifetime_ps": 45, "percent_of_heat": 4.4}, {"branch": 3, "at": "q = (1/7, 0, 1/9)", "equivalent_wavevectors": 4, "frequency_cm-1": 49, "speed_km_per_s": 5.1, "lifetime_ps": 14, "percent_of_heat": 3.3}, {"branch": 1, "at": "q = (1/7, 0, 1/9)", "equivalent_wavevectors": 4, "frequency_cm-1": 24, "speed_km_per_s": 2.6, "lifetime_ps": 50, "percent_of_heat": 3.1}, {"branch": 4, "at": "q = (1/7, 1/5, 0)", "equivalent_wavevectors": 4, "frequency_cm-1": 54, "speed_km_per_s": 4.8, "lifetime_ps": 14, "percent_of_heat": 3.1}, {"branch": 3, "at": "q = (0, 1/5, 0)", "equivalent_wavevectors": 2, "frequency_cm-1": 36, "speed_km_per_s": 4.5, "lifetime_ps": 20, "percent_of_heat": 2.5}, {"branch": 2, "at": "q = (1/7, 0, 0)", "equivalent_wavevectors": 2, "frequency_cm-1": 22, "speed_km_per_s": 3.3, "lifetime_ps": 38, "percent_of_heat": 2.4}, {"branch": 1, "at": "q = (1/7, 1/5, 1/9)", "equivalent_wavevectors": 8, "frequency_cm-1": 30, "speed_km_per_s": 2.4, "lifetime_ps": 21, "percent_of_heat": 2.0}], "heat_capacity_weighted_anharmonic_linewidth_percent_of_frequency": 2.1, "cubic_forces_at_classical_thermal_displacements_percent_of_harmonic": 17, "four_phonon_percent_of_heat_carrying_phonons_scattering": 12, "tunnelling_percent_of_conductivity": 12}, "structure": {"cell": {"a": 7.184, "b": 9.58, "c": 6.533}, "sites": [["Ce", "4c", 0.0964, 0.25, 0.4659], ["Sc", "4a", 0, 0, 0], ["S", "4c", 0.4636, 0.25, 0.6245], ["S", "8d", 0.188, 0.5605, 0.6796]], "relaxed_in": "r²SCAN", "starting_structure": "a calculated one from the Materials Project"}, "ground_state": {"method": "r²SCAN", "program": "dft", "energy_above_hull_meV_per_atom": 0, "magnetic_order": "antiferromagnetic", "kind_of_order_is_decided_in_this_method": false}, "notes_on_the_results": {"notes": ["The conductivity would be 13% higher without four-phonon scattering, and unchanged in the relaxation-time approximation.", "Our own correction for the longest sound waves, which phono3py's mesh samples poorly, gives 14% of the conductivity.", "The grains' walls are taken to scatter every phonon. The conductivity in grains includes 0.28 W/(m K) of tunnelling, which was calculated again with the walls' scattering added to the modes' widths. The values by axis within one grain include tunnelling.", "Tunnelling isn't calculated again for the mean values without four-phonon scattering and with one isotope of each element, but is held at 0.28 W/(m K).", "By the fitted force constants, the lowest optical mode at Γ is 50 cm⁻¹, with 63% of its kinetic energy on Ce, 26% on S (25% on S2) and 10% on Sc; and the lowest mode of the waves that double the cell, at q = (0, 1/2, 0), is 40 cm⁻¹, moving the atoms mostly along c, with 59% of its kinetic energy on Ce, 29% on S (21% on S2) and 13% on Sc. A mode can be low because its atoms are heavy, so these shares needn't show which atom is held most loosely.", "The fitted force constants give no imaginary phonon.", "Its stability wasn't tested further by a spectrum from frozen waves.", "The remaining notes are on the crystal's structure and ground state.", "The magnetic order is undecided, since the lowest states are too close to rank with confidence.", "The gap depends on the order: in r²SCAN and on the same k-points, another state, with a net moment of 0.5 μB per formula unit, has a gap that is 0.12 eV narrower.", "Beside the open 4f shell of trivalent Ce, the gap in r²SCAN usually opens at the 4f levels, and one of this size was typically a third of HSE06's in our tests."]}, "run_times": {"this_property": ["Drawing of randomly displaced supercells: 2 s on 4 vCPUs (AMD EPYC).", "r²SCAN single point, 74 runs (spin-polarised): from 43 s (80 atoms, 4 k-points) to 8.4 min (100 atoms, 12 k-points) on 16 vCPUs, summing to 2.8 h.", "PBEsol+U single point, 4 runs (20 atoms, spin-polarised): from 43 s (18 k-points, light settings) to 2.4 min (24 k-points) on 4 vCPUs (AMD EPYC), summing to 5.4 min.", "PBEsol+U single point (20 atoms, 96 k-points, spin-polarised): 52 s on 16 vCPUs (AMD EPYC).", "PBEsol+U search for the lowest filling of the orbitals, 2 runs (20 atoms, 8 k-points, spin-polarised, light settings): 31 to 65 s each on 4 vCPUs (AMD EPYC).", "PBEsol+U relaxation (20 atoms, 24 k-points, spin-polarised, 6 steps): 2.1 min on 16 vCPUs (AMD EPYC).", "PBEsol+U single point with band energies, 2 runs (20 atoms, 96 k-points, spin-polarised): 71 s (bands at 21 k-points) and 88 s (bands at 57 k-points) on 16 vCPUs (AMD EPYC).", "PBEsol+U DFPT permittivity and Born charges with their ground state (20 atoms, 36 k-points, 384-point k-mesh for the field's response in a reduced basis, spin-polarised): 7.1 min on 16 vCPUs (AMD EPYC).", "phono3py and FourPhonon, phonon Boltzmann transport with three-phonon scattering and randomly sampled four-phonon processes, after a fit of force constants to given forces (20 atoms, 315 three-phonon q-points): 6.3 min on 16 vCPUs (AMD EPYC).", "Together these used 50 vCPU-hours."]}}